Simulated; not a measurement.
{"formula": "Pb3ZrTi2O9", "space_group": "Pmm2", "property": "point defect", "of": {"defect": "Nb on Zr's site"}, "method": {"name": "DD-RSH-CAM supercell at one k-point, with the atoms held where r²SCAN left them after a search in PBEsol, and corrected for its size", "program": "VASP 6.6.1, with our DFT code for the band gap and the permittivities, and pydefect 0.10.1 for the correction", "known_error": "Seventeen donors' levels were 0.19 eV from measured ones on average, but the six deeper than 0.1 eV were 0.4 off and the worst 1.7."}, "notes": ["Charges from +1 to −1 were calculated, in a supercell of 90 atoms whose images lie 9.6 Å apart. There, at one mean-value k-point, away from Γ, VASP relaxed ten defect structures with PBEsol, and then, with r²SCAN, the best at each charge that the defect held. A relaxation stops, often at its first step in the second functional, once it is predicted to gain under 4 meV more in the first or 8 meV in the second, and that gain is counted. One that runs out of steps may have up to 50 meV left. The size correction (after Kumagai and Oba) uses a static permittivity of 18 to 131 by axis.", "Only the nearest neighbours are listed, so longer bonds may be left out.", "The remaining notes are on the crystal's structure and ground state.", "The gap in r²SCAN is typically 20 to 30% too narrow, by our tests."], "caution": "Some of these results are doubtful; see the notes after them.", "values": {"host_band_gap_eV": 3.95, "stable_charges": null, "transition_levels": [{"charges": "+1/0", "above_valence_band_eV": null, "below_conduction_band_eV": null}]}, "structure": {"cell": {"a": 3.965, "b": 11.792, "c": 4.367}, "sites": [["Pb", "1a", 0, 0, 0], ["Pb", "2g", 0, 0.3251, 0.0011], ["Zr", "1d", 0.5, 0.5, 0.5586], ["Ti", "2h", 0.5, 0.1622, 0.5511], ["O", "1b", 0, 0.5, 0.6613], ["O", "1c", 0.5, 0, 0.6529], ["O", "1d", 0.5, 0.5, 0.1114], ["O", "2g", 0, 0.1625, 0.6438], ["O", "2h", 0.5, 0.163, 0.1517], ["O", "2h", 0.5, 0.3231, 0.6486]], "relaxed_in": "r²SCAN", "starting_structure": "a calculated one from the Materials Project"}, "ground_state": {"method": "r²SCAN", "program": "our DFT code", "energy_above_hull_meV_per_atom": 23, "magnetic_order": "none"}, "notes_on_the_results": {"notes": ["VASP then ran DD-RSH-CAM on three of the defect's structures and on the perfect cell, with the atoms held. Those are the states that were stable in r²SCAN or might become so, with any other spin that lay lowest in PBEsol but that neither of the two could hold, and the hybrid hasn't tested any other charge. The valence-band top is the perfect cell's highest level, moved by r²SCAN's step from its k-point to the true top, and the gap of 3.9 eV is DD-RSH-CAM's by our DFT code. These values leave out spin–orbit coupling, which narrows the ground state's gap by 0.02 eV. DD-RSH-CAM's share of exact exchange falls from 100% at short range to 17% at long range, which is the inverse of the crystal's electronic permittivity, and is half way between at 0.3 Å. Where a band edge is made of d levels whose shell isn't full, DD-RSH-CAM's gap can be far too wide: by 1 to 3 eV in the monoxides from MnO to NiO (Liu et al., 2020, J. Phys.: Condens. Matter 32, 015502). In our tests it is 0.7 eV too wide in TiO₂, whose shell is empty, and in LiCoO₂, whose cobalt has no moment, it is 6.5 eV where HSE06 gives 4.2.", "The study in r²SCAN has these doubts. An electron traps itself beside it by 0.39 eV, and in the perfect crystal by 0.26 eV, so the defect hardly binds it, and the energy and levels at a charge of 0 aren't counted. The hybrid ran only on its structures, so a level beside a charge of 0 isn't settled here either.", "As the Fermi level rises through the gap, the defect's charge seems to go from +1 to 0. (+1/0) isn't settled, and came out 3.14 eV above the valence-band top and 0.81 eV below the conduction-band bottom. No negative state was found to be stable in the gap (but no starting structure put a second electron into the first one's distortion).", "Counting from the valence-band top, the study from r²SCAN's energies, in HSE06's gap of 3.4 eV, has (+1/0) at 3.00 eV. That puts (+1/0) 0.39 eV below HSE06's conduction-band bottom. That study's energy at a charge of 0 isn't plain r²SCAN's, whose self-interaction tends to spread a carrier. The trapped electron's energy is taken from its orbital, as calculated in the same structure without that carrier. Not all of that study's levels are settled.", "At a charge of +1, it has 5 O at 1.85 to 2.04 Å, where Zr had 5 O at 1.95 to 2.12 Å. At a charge of 0, with one unpaired electron and 81% of the atoms' spin on one Ti, it has 5 O at 1.85 to 2.07 Å, where Zr had 5 O at 1.95 to 2.12 Å.", "At a charge of 0, DD-RSH-CAM leaves a force of 1.9 eV/Å, net of any in the perfect cell, on an atom, so that state might gain up to some tenths of an eV by relaxing. With self-interaction taken out, the study in r²SCAN traps an electron 0.39 eV from the conduction-band bottom, at a charge of 0. Methods can differ by half an eV or more on such a carrier, even on one structure.", "Where Nb has a partly filled d or f shell, its levels are less sure, since its structures and spins come from semilocal functionals, and a hybrid too can misplace such a shell. At a charge of −1 the extra electrons spread widely from each of the search's usual starting structures that settled in PBEsol, whose conduction band lies too low. So four distorted starting structures were relaxed again at a k-point where that band lies 0.12 eV higher. None gave a settled structure with those electrons localised in the gap. A DX centre isn't ruled out.", "Another form of this crystal is 2 meV per atom lower, so this one may be unstable to a distortion that this supercell can't hold."]}, "run_times": {"this_property": ["Our DFT code, r²SCAN DFPT permittivity and Born charges with their ground state (15 atoms, 72 k-points, further k-points of its own for the field's response): 16 s on 16 vCPUs (AMD EPYC).", "Our DFT code, RPA@r²SCAN dielectric matrix at one q-point with its ground state (15 atoms, 4 k-points, 852 empty bands, 150 eV screening cutoff): 36 s on 16 vCPUs (AMD EPYC).", "Our DFT code, DD-RSH-CAM single point (15 atoms, 50 k-points): 77 s on 16 vCPUs (AMD EPYC).", "Our DFT code, DD-RSH-CAM's screened stand-in single point with band energies (15 atoms, 50 k-points, bands at 5 k-points): 3.1 min on 16 vCPUs (AMD EPYC).", "Our DFT code, r²SCAN single point (15 atoms, 50 k-points): 11 s on 4 vCPUs (AMD EPYC).", "Our DFT code, HSE06 single point with band energies (15 atoms, 50 k-points, bands at 5 k-points): 1.9 min on 16 vCPUs (AMD EPYC).", "Our DFT code, r²SCAN single point with band energies (15 atoms, 96 k-points, bands at 4 k-points): 15 s on 4 vCPUs (AMD EPYC).", "Our DFT code, r²SCAN DFPT Γ-point phonons, permittivity and Born charges with their ground state (15 atoms, 72 k-points, further k-points of its own for the field's response): 53 s on 16 vCPUs (AMD EPYC).", "Our DFT code, r²SCAN DFPT Γ-point phonons with their ground state (15 atoms, 288 k-points): 2.2 min on 16 vCPUs (AMD EPYC).", "pydefect, finite-size charge corrections, 16 runs: 2 to 5 s each on 4 vCPUs, summing to 55 s.", "Its runs, timed or not, include those on the perfect crystal, and the semilocal search for the defect's structures."]}}